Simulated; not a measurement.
{"formula": "CaCoRuO6", "space_group": "P312", "property": "refractive index and optical absorption", "method": {"name": "r²SCAN+U by independent particles, moved to HSE06's gap, without excitons, local fields, phonons or spin–orbit coupling", "program": "dft"}, "notes": ["The onsets share the error of HSE06's gap. In our one test on a magnet of a 4d or 5d metal HSE06's gap was about 2 eV wider than the measured one, and in 44 magnetic insulators of 3d metals it missed by 0.7 eV on average.", "The remaining notes are on the crystal's structure and ground state.", "r²SCAN+U can choose the wrong magnetic order, or give one to a crystal that really has none."], "caution": "Some of these results are doubtful; see the notes after them.", "values": {"refractive_index_at_long_wavelengths": 3.11, "electronic_permittivity": 9.65, "refractive_index_at_589_nm": 3.27, "refractive_index_at_589_nm_by_polarisation": {"across c": 3.77, "along c": 1.94}, "birefringence_at_long_wavelengths": 0.609, "birefringence_at_589_nm": 1.578, "abbe_number": null, "onset_of_direct_absorption_at_1_per_μm_eV": 1.32, "onset_above_band_gap_eV": 0.17, "onset_of_direct_absorption_at_10_per_μm_eV": 1.76, "direct_absorption_at_589_nm_per_μm": 63, "efficiency_of_an_ideal_solar_cell_0.5_μm_thick_by_direct_absorption_percent": 27.6}, "structure": {"cell": {"a": 4.986, "c": 4.964}, "sites": [["Ca", "1a", 0, 0, 0], ["Co", "1d", "1/3", "2/3", 0.5], ["Ru", "1f", "2/3", "1/3", 0.5], ["O", "6l", 0.003, 0.3816, 0.7089]], "relaxed_in": "r²SCAN+U (U = 2.3 eV on Co)", "starting_structure": "a calculated one from the Alexandria database"}, "ground_state": {"method": "r²SCAN+U", "program": "dft", "energy_above_hull_meV_per_atom": 72, "magnetic_order": "antiferromagnetic"}, "notes_on_the_results": {"notes": ["The shift to HSE06's gap, of 0.94 eV, is probably set by d or f levels. It would then be false for the other transitions, and this spectrum far from the real one.", "Every transition is moved up by 0.94 eV, which makes the least direct gap 1.32 eV, as in HSE06. The band gap in HSE06 is 1.15 eV, and without phonons nothing is absorbed between the two.", "The transition across r²SCAN+U's least direct gap is forbidden or nearly so: its Kane energy 2|p|²/m is under 0.01 eV. No transition at that point up to 3.0 eV higher has a mean Kane energy of 1 eV.", "The polarisations' onsets lie close together: their spread, from where one reaches 1 per μm to where all do, is 0.05 eV.", "Up to 8 eV, the mean ε₂, smoothed, has peaks of 19 at 2.0 eV, 5.6 at 3.3 eV, 5.1 at 6.0 eV and 8.8 at 7.6 eV.", "Light of 589 nm lies above the direct gap, so the index there is the real part of a complex one, which we haven't tested and which can change fast with the wavelength. The mean index doesn't rise from 656 nm to 486, where it is 4.86 and 2.11, so it has no Abbe number.", "Sunlight (AM1.5G) offers 42.5 mA/cm² above the band gap of 1.15 eV, of which a film 500 nm thick on a mirror, with no reflection at its front, absorbs 35.3 by direct transitions. With only the radiative loss of a perfect absorber with that gap, a film's efficiency would be 27.6%. That is as uncertain as the absorption near the edge.", "The shift exceeds the gap that it corrects, so the strength of the absorption near the edge is uncertain. Where that absorption is strong, the index is uncertain too, even at long wavelengths. In a magnet one shift for all transitions is crude, and those within an ion's own shell, which colour many such crystals, are missing.", "The order of its spins splits polarisations that the given structure makes alike, so the spread of the onsets is unsure, and the birefringence may owe something to that order.", "HSE06 can hold up moments and open a false gap in a compound of a 4d or 5d metal that is really a metal, as many ruthenates and molybdates are.", "If this gap lies between the filled and the empty d levels of Co, HSE06 may overstate it, since in pyrite it sets such levels over 1 eV farther apart than GW does (Zhang and Jiang, 2021, Front. Chem. 9, 747972). The onsets would then be too high, and the index too low.", "The remaining notes are on the crystal's structure and ground state.", "The crystal has moments on Ru, which has no U, and in our tests on such compounds so narrow a gap in r²SCAN+U was typically a seventh of HSE06's.", "The ground state leaves out spin–orbit coupling, which is strong on Ru, and can change or remove the moments, and with them the order and any gap."], "on_the_method": {"known_error": "In our test on pyrite, in which so large a shift was set by d levels, this method put the edge of absorption over 1 eV too high."}}, "run_times": {"this_property": ["HSE06 single point with band energies (18 atoms, 36 k-points, bands at 9 k-points, spin-polarised): 2.3 min on 16 vCPUs (AMD EPYC).", "r²SCAN+U single point with independent-particle optics, 2 runs (18 atoms, 196 k-points, spin-polarised): 62 s (1 k-point for the optics, 51 empty bands) and 19 min (79 empty bands) on 16 vCPUs (AMD EPYC).", "Together these used 6.0 vCPU-hours."]}}